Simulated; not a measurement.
{"formula": "TiVGe", "space_group": "I4/mmm", "property": "magnetic ground state among collinear orders", "method": {"name": "r²SCAN", "program": "dft", "known_error": "On metals of V to Ni other than oxides and halides in our tests, it told rightly whether a magnet has a net moment or is an antiferromagnet in 82 of 96, made strong magnets' net moments 14% too large on average, and gave moments to 13 of 22 that have no magnetic order. Its competing phases and elements may have used any of our builds. Put on one zero, their energies agreed within 0.13 meV per atom in nine of ten, but about one magnetic run in fifty ended in another state."}, "notes": ["The moments are spins alone, and a site's is that within a sphere whose radius is about 0.4 of its atom's shortest bond.", "Plain r²SCAN's moments in the antiferromagnetic metals that we tested were about right where the measured ones are large, but 1 to 2 μB too high where those are about 2 μB or less. Plain r²SCAN also gives moments, small or large, to many metals that have no magnetic order."], "caution": "Some of these results are doubtful; see the notes after them.", "structure": {"cell": {"a": 3.597, "c": 13.961}, "sites": [["Ti", "4e", 0, 0, 0.1762], ["V", "4c", 0, 0.5, 0], ["Ge", "4e", 0, 0, 0.3644]], "relaxed_in": "r²SCAN", "starting_structure": "a calculated one from the Open Quantum Materials Database"}, "values": {"magnetic_order": "antiferromagnetic", "kind_of_order_is_decided_in_this_method": true, "net_moment_μB_per_formula_unit": 0.0, "site_moments_μB": {"V": [0.75, -0.75]}, "list_of_orders": [{"order": "spins opposed in all of the V–V pairs at 2.54 Å and all at 6.96 Å", "energy_meV_per_magnetic_atom": -8.1}, {"order": "the ground state's order (spins opposed in all of the V–V pairs at 2.54 Å and none at 6.96 Å)", "energy_meV_per_magnetic_atom": -8.1}, {"order": "spins opposed in all of the V–V pairs at 2.54 Å and half at 6.96 Å", "energy_meV_per_magnetic_atom": -5.6}, {"order": "no moments", "energy_meV_per_magnetic_atom": 0}]}, "ground_state": {"method": "r²SCAN", "program": "dft", "energy_above_hull_meV_per_atom": 0}, "notes_on_the_results": {"notes": ["By their coarse meshes of k-points, the list's energies can be several meV off.", "Spins are opposed in all of the V–V pairs at 2.54 Å and in none at 3.60 Å. The spins form alternating (100) layers, 1.8 Å apart. Only some starts reach its moments, and DFT often gives such a metal moments that the real one lacks, so this one's may not be real.", "This is the lowest state found from 11 collinear starts. The list's distances and energies, per V, are from rougher runs with fewer k-points, on the structure relaxed from parallel spins. With the two compared states relaxed and with the full k-points, this state lies 9.1 meV per V below the state without moments. The order that is lowest in the list has no final run to set against this one, so the pattern of the opposed spins is in doubt."]}}